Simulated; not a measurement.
{"formula": "RbCe2Br6", "space_group": "C2/c", "property": "refractive index and optical absorption", "method": {"name": "r²SCAN+U by independent particles, moved to HSE06's gap, without excitons, local fields, phonons or spin–orbit coupling", "program": "dft", "known_error": "We have no test on magnets, and in our tests on 54 other crystals with direct gaps over 1.2 eV, it missed the refractive index measured below the gap by 3% on average."}, "notes": ["Spin–orbit coupling, which is left out, splits a partly filled f shell, and may change the gap and this spectrum markedly.", "The onsets share the error of HSE06's gap. We have no test on such magnets, and in our tests on 44 magnetic insulators of 3d metals HSE06 missed the measured gap by 0.7 eV on average.", "Coordinates of k are in the reciprocal axes of the conventional cell.", "The remaining notes are on the crystal's structure and ground state.", "In our tests on UO₂, CeO₂ and CeF₃, the gap in r²SCAN+U was about 1 to 3 eV too narrow (against the measured gaps in Chen and Kaltsoyannis, J. Phys. Chem. C 126, 11426, 2022; Lukens et al., Chemical Science, 2023; and Itoh et al., Journal of Luminescence, 2009).", "r²SCAN+U can choose the wrong magnetic order, or give one to a crystal that really has none."], "caution": "Some of these results are doubtful; see the notes after them.", "values": {"refractive_index_at_long_wavelengths": 2.08, "electronic_permittivity": 4.31, "refractive_index_at_589_nm": 1.77, "refractive_index_at_589_nm_by_polarisation": {"along b": 1.74, "at 50° from c": 1.76, "at 24° from a": 1.81}, "birefringence_at_long_wavelengths": 0.706, "birefringence_at_589_nm": 0.071, "abbe_number": null, "onset_of_direct_absorption_at_1_per_μm_eV": 0.95, "onset_above_band_gap_eV": 0.0, "onset_of_direct_absorption_at_10_per_μm_eV": 0.95, "direct_absorption_at_589_nm_per_μm": 1.9, "efficiency_of_an_ideal_solar_cell_0.5_μm_thick_by_direct_absorption_percent": 21.7}, "structure": {"cell": {"a": 15.987, "b": 12.779, "c": 7.967, "beta": 115.92}, "sites": [["Rb", "4e", 0, 0.1805, 0.25], ["Ce", "8f", 0.2363, 0.4232, 0.9239], ["Br", "8f", 0.1282, 0.0423, 0.6717], ["Br", "8f", 0.1306, 0.4057, 0.5076], ["Br", "8f", 0.1374, 0.2608, 0.0388]], "relaxed_in": "r²SCAN+U (U = 1 eV on Ce)", "starting_structure": "a calculated one from the Alexandria database"}, "ground_state": {"method": "r²SCAN+U", "program": "dft", "energy_above_hull_meV_per_atom": 29, "magnetic_order": "ferromagnetic", "kind_of_order_is_decided_in_this_method": false}, "notes_on_the_results": {"notes": ["Every transition is moved up by 0.74 eV, which makes the least direct gap 0.95 eV, as in HSE06. That is also its band gap.", "The transition across r²SCAN+U's least direct gap, at the zone-boundary point k = (0, 0, 0.5), is weak: its Kane energy 2|p|²/m is 0.01 eV, as a mean over polarisations. That is summed over the 2 transitions within about 0.03 eV of the lowest. No transition at that point up to 3.0 eV higher has a mean Kane energy of 1 eV. But absorption is strong just above that gap, so the transition across the least direct gap doesn't describe the edge.", "Some polarisation reaches 1 per μm at 0.95 eV, and at 2.35 eV all of them do, a spread of 1.40 eV. The first polarisation lies along c and the last nearly perpendicular to the bc plane, 81° apart. In between, the strongest absorption falls back to 0.43 per μm, at 1.77 eV.", "Up to 8 eV, the mean ε₂, smoothed by 0.1 eV, has a peak of 0.71 at 2.6 eV.", "Light of 589 nm lies above the direct gap, so the index there is the real part of a complex one, which we haven't tested and which can change fast with the wavelength. The mean index rises by 0.0510 from 656 to 486 nm, for an Abbe number of 15.0, which doesn't count, since the crystal absorbs at or near those wavelengths.", "Sunlight (AM1.5G) offers 51.2 mA/cm² above the band gap of 0.95 eV, of which a film 500 nm thick on a mirror, with no reflection at its front, absorbs 36.3. With only the radiative loss of a perfect absorber with that gap, a film's efficiency would be 21.7%. That is as uncertain as the absorption near the edge.", "The shift exceeds the gap that it corrects, so the strength of the absorption near the edge is uncertain. Where that absorption is strong, the index is uncertain too, even at long wavelengths. In a magnet one shift for all transitions is crude, and those within an ion's own shell, which colour many such crystals, are missing. Its magnetic order, with its orbitals, has less symmetry than the given structure, and so adds to any difference between polarisations. Domains, or warmth, would average that part out. r²SCAN+U misplaces the f levels of Ce, so the transitions from or to them are unreliable.", "The remaining notes are on the crystal's structure and ground state.", "The magnetic order is undecided, since the lowest states are too close to rank with confidence.", "An order of the f orbitals shifts atoms by up to 0.06 Å, which is averaged out in the structure that is given."]}, "run_times": {"this_property": ["HSE06 single point with band energies, 3 runs (18 atoms, 12 k-points, spin-polarised): from 23 min (bands at 5 k-points) to 50 min (bands at 6 k-points) on 32 vCPUs (Intel Xeon), summing to 98 min.", "PBEsol+U single point, 2 runs (18 atoms, 4 k-points, spin-polarised): 31 s to 8.1 min each on 4 vCPUs (Intel Xeon).", "PBEsol+U search for the lowest filling of the orbitals (18 atoms, 4 k-points, spin-polarised, light settings): 72 s on 4 vCPUs (Intel Xeon).", "r²SCAN+U single point with independent-particle optics, 2 runs (18 atoms, 80 k-points, spin-polarised): 4.7 min (1 k-point for the optics, 74 empty bands) and 52 min (170 empty bands, k·p interpolation between the k-points) on 16 vCPUs.", "Together these used 68 vCPU-hours."]}}